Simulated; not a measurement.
{"formula": "Ta4W3Fe", "space_group": "Pmmm", "property": "relaxed structure and formation energy", "method": {"name": "r²SCAN", "program": "dft", "known_error": "On magnetic metals in our tests, it missed measured formation enthalpies by 0.08 eV per atom and volumes by 2% on average. Its competing phases and elements may have used any of our builds. Put on one zero, their energies agreed within 0.13 meV per atom in nine of ten, but about one magnetic run in fifty ended in another state."}, "notes": ["A learned potential took the relaxation's first steps, and DFT finished it. No distortion of lower symmetry was looked for, except any that an order of spins or orbitals brings, so the crystal may be unstable against one.", "The values with spin–orbit coupling rest on a further run, with no atom moved and the spins started along c. All the others leave it out.", "The hull is built from a list of measured and predicted phases of these elements, in the same method. Most of those were relaxed by a learned potential and then loosely by DFT, which in a few left the potential's cell as it was.", "In our tests the cohesive energies of 22 transition metals missed by 0.4 eV per atom on average, and a compound carries its elements' errors in proportion.", "The states at the Fermi level are averaged over about 0.1 eV.", "A label such as Ta1 counts that element's sites, in the structure's order.", "The formation energy is relative to bcc Ta, bcc W and ferromagnetic bcc Fe.", "Our list of phases has no other structure of this formula, so none was compared.", "r²SCAN puts the magnetic metals Cr, Fe and Co too low in energy beside many of their compounds, so one that has been made can seem unstable, most of all where that element is among its competing phases. In our tests, the formation energies of CoSb, Co₂P, Zr₂Co, HfCo₂, FeGe, FeSi and Cr₃Si lay about 0.1 to 0.2 eV per atom above measured ones, but those of Pt's alloys with Cr or Fe (CrPt₃, FePt, FePt₃ and Fe₃Pt) lay about as far below.", "r²SCAN can give a metal moments that are too large, or that the real one lacks, and can choose the wrong order."], "structure": {"cell": {"a": 3.209, "b": 4.514, "c": 8.974}, "sites": [["Ta", "1a", 0, 0, 0], ["Ta", "1c", 0, 0, 0.5], ["Ta", "2r", 0, 0.5, 0.2578], ["W", "1f", 0.5, 0.5, 0], ["W", "2s", 0.5, 0, 0.2544], ["Fe", "1h", 0.5, 0.5, 0.5]], "relaxed_in": "r²SCAN", "before_relaxation": {"source": "a calculated one from the Alexandria database", "space_group": "Pmmm", "cell": {"a": 3.215, "b": 4.536, "c": 9.041}, "sites": [["Ta", "1a", 0, 0, 0], ["Ta", "1c", 0, 0, 0.5], ["Ta", "2r", 0, 0.5, 0.2585], ["W", "1f", 0.5, 0.5, 0], ["W", "2s", 0.5, 0, 0.2546], ["Fe", "1h", 0.5, 0.5, 0.5]]}}, "values": {"formation_energy_eV_per_atom": -0.061, "energy_above_hull_meV_per_atom": 42, "cohesive_energy_eV_per_atom": 7.61, "band_gap_eV": 0.0, "states_at_fermi_level_per_eV_per_atom": 0.49, "unenhanced_sommerfeld_coefficient_mJ_per_K2_per_mol_of_atoms": 1.16, "density_g_per_cm3": 17.0, "volume_Å3_per_atom": 16.25, "magnetic_order": "antiferromagnetic", "kind_of_order_is_decided_in_this_method": true, "net_moment_μB_per_formula_unit": 0.0, "formation_energy_with_spin_orbit_eV_per_atom": -0.061, "band_gap_with_spin_orbit_eV": 0.0, "states_at_fermi_level_with_spin_orbit_per_eV_per_atom": 0.49, "dimensions_of_bonding": 3, "is_polar": false, "nearest_neighbours_Å": {"Ta–Fe": 2.7, "Ta–W": 2.73}, "neighbours": {"Ta1": "8 W (4 at 2.77 and 4 at 2.79 Å) and 6 Ta (2 at 3.21 and 4 at 3.23 Å)", "Ta2": "4 W at 2.73 Å, 4 Fe at 2.77 Å and 6 Ta (4 at 3.13 and 2 at 3.21 Å)", "Ta3": "2 Fe at 2.70 Å, 6 W (4 at 2.77 and 2 at 2.82 Å) and 6 Ta (2 at 3.13, 2 at 3.21 and 2 at 3.23 Å)", "W1": "8 Ta (4 at 2.77 and 4 at 2.82 Å) and 6 W at 3.21 Å", "W2": "8 Ta (2 at 2.73, 4 at 2.77 and 2 at 2.79 Å), 2 Fe at 3.15 Å and 4 W at 3.21 Å", "Fe": "8 Ta (4 at 2.70 and 4 at 2.77 Å), 4 W at 3.15 Å and 2 Fe at 3.21 Å"}, "lowest_mixture_of_other_formulas": [{"formula": "TaW", "space_group": "Imma", "share_of_atoms": 0.542, "formation_energy_eV_per_atom": -0.107, "structure_is_from": "OQMD"}, {"formula": "Ta7Fe6", "space_group": "R-3m", "share_of_atoms": 0.271, "formation_energy_eV_per_atom": -0.089, "structure_is_from": "the Materials Project"}, {"formula": "Ta4W5", "space_group": "P-3m1", "share_of_atoms": 0.188, "formation_energy_eV_per_atom": -0.113, "structure_is_by_analogy": true}], "energy_above_that_mixture_meV_per_atom": 42}, "run_times": {"relaxation_and_ground_state": ["The learned potential PET-OMat, first guess at the structure, which DFT may not use (8 atoms): 12 s on 4 vCPUs (Intel Xeon).", "r²SCAN single point, 10 runs (8 atoms): from 8 s (64 k-points, spin-polarised) to 18 s (224 k-points, spin-polarised, light settings) on 4 vCPUs (AMD EPYC), summing to 2.0 min.", "r²SCAN single point, 15 runs (spin-polarised): from 11 s (16 atoms, 144 k-points, light settings) to 36 s (16 atoms, 320 k-points) on 16 vCPUs (AMD EPYC), summing to 4.5 min.", "r²SCAN relaxation, 5 runs (spin-polarised): from 14 s (8 atoms, 288 k-points, 4 steps) to 65 s (16 atoms, 320 k-points, 5 steps) on 16 vCPUs (AMD EPYC), summing to 2.5 min.", "r²SCAN single point with band energies (16 atoms, 320 k-points, bands at 186 k-points, spin-polarised): 54 s on 16 vCPUs (AMD EPYC).", "r²SCAN single point with density of states (16 atoms, 70 k-points, 560-point k-mesh for the density of states, spin-polarised): 30 s on 16 vCPUs (AMD EPYC).", "r²SCAN+SOC single point with density of states (16 atoms, 70 k-points, 560-point k-mesh for the density of states): 1.7 min on 16 vCPUs (AMD EPYC).", "Together these used 2.8 vCPU-hours."]}}